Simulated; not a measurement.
{"formula": "Mn2(PO4)(P2O7)", "space_group": "P-1", "property": "dielectric response", "method": {"name": "r²SCAN+U (U = 1.7 eV on Mn) finite displacements for the vibrations and the Born charges, by forces and Berry phases, and HSE06 perturbation theory for the electronic permittivity, at 0 K, in its magnetic order", "program": "dft", "known_error": "In our tests of this method on magnetic insulators in which HSE06 gave a value, most of them with a U, the electronic permittivity was typically 5% from the measured one (12 crystals, whose mean errors reached 10%), and the static one typically 7% (15, many measured at room temperature, whose mean errors reached 21%)."}, "notes": ["Perturbation theory here doesn't take r²SCAN with spin, so the electronic permittivity is HSE06's, on the same structure.", "The indices and the reflectance, at normal incidence, hold well below the gap and above the vibrations, and the polarisability is by Clausius and Mossotti's relation. A single permittivity is a mean over directions, and the single index and the reflectance follow from the mean electronic permittivity. The principal indices are listed lowest first, and the birefringence is their spread.", "Tensors have x along a and y in the plane of a and b, and a Born tensor is that of the atom at its site's listed position, with a row for each direction of the field. An element's sites are numbered in the structure's order.", "The listed frequencies are harmonic, at Γ and transverse, with each degenerate set given once. Stability away from Γ wasn't calculated.", "The remaining notes are on the crystal's structure and ground state.", "In our tests on oxides, the gap in r²SCAN with a U missed measured ones by 0.5 eV on average, and was about as often too wide as too narrow.", "r²SCAN+U can choose the wrong magnetic order, or give one to a crystal that really has none.", "With a U, an order of the d orbitals can distort a crystal far more than it really does."], "caution": "Some of these results are doubtful; see the notes after them.", "structure": {"cell": {"a": 7.084, "b": 7.151, "c": 8.616, "alpha": 72.28, "beta": 71.58, "gamma": 71.38}, "sites": [["Mn", "2i", 0.1134, 0.1412, 0.0357], ["Mn", "2i", 0.3671, 0.3787, 0.4613], ["P", "2i", 0.0447, 0.4657, 0.2436], ["P", "2i", 0.3196, 0.9407, 0.7129], ["P", "2i", 0.4622, 0.8392, 0.2101], ["O", "2i", 0.0374, 0.6337, 0.0823], ["O", "2i", 0.0543, 0.2589, 0.2103], ["O", "2i", 0.1384, 0.5045, 0.6102], ["O", "2i", 0.1378, 0.9696, 0.8734], ["O", "2i", 0.2444, 0.4529, 0.2817], ["O", "2i", 0.262, 0.8957, 0.1593], ["O", "2i", 0.2778, 0.1071, 0.5652], ["O", "2i", 0.3507, 0.2302, 0.9287], ["O", "2i", 0.3803, 0.7275, 0.6903], ["O", "2i", 0.4618, 0.68, 0.3745], ["O", "2i", 0.492, 0.0383, 0.2332]], "relaxed_in": "r²SCAN+U (U = 1.7 eV on Mn)", "starting_structure": "a calculated one from the Materials Project"}, "values": {"static_permittivity": 8.01, "electronic_permittivity": 3.65, "ionic_permittivity": 4.36, "refractive_index": 1.91, "principal_refractive_indices": [1.785, 1.955, 1.989], "birefringence": 0.204, "reflectance_below_the_gap": 0.098, "electronic_polarisability_Å3_per_formula_unit": 21.4, "static_permittivity_tensor": [[7.57, -0.65, 0.69], [-0.65, 8.46, 0.39], [0.69, 0.39, 8.01]], "electronic_permittivity_tensor": [[3.52, -0.25, 0.19], [-0.25, 3.68, 0.23], [0.19, 0.23, 3.77]], "born_charges_e": [{"site": "Mn1", "mean": 4.02, "tensor": [[4.34, -0.48, 0.43], [0.17, 4.36, -0.14], [0.28, -0.48, 3.36]]}, {"site": "Mn2", "mean": 3.85, "tensor": [[3.48, -0.28, 0.48], [-0.79, 3.57, 0.5], [-0.07, 0.3, 4.51]]}, {"site": "P1", "mean": 4.68, "tensor": [[4.31, -0.14, 0.6], [0.35, 5.08, -0.81], [1.55, 0.94, 4.66]]}, {"site": "P2", "mean": 3.83, "tensor": [[3.13, -1.34, -0.89], [-0.1, 4.12, 0.05], [-0.47, 1.28, 4.26]]}, {"site": "P3", "mean": 4.33, "tensor": [[5.04, -0.64, -0.29], [-1.57, 3.48, -0.49], [0.7, -0.02, 4.48]]}, {"site": "O1", "mean": -1.9, "tensor": [[-0.94, 0.88, -0.96], [0.34, -2.43, 1.71], [-0.31, 1.34, -2.34]]}, {"site": "O2", "mean": -1.63, "tensor": [[-1.04, -0.51, -0.26], [-0.85, -2.54, -0.44], [-0.8, -1.41, -1.31]]}, {"site": "O3", "mean": -2.06, "tensor": [[-1.5, 0.34, 0.62], [0.79, -1.84, -1.04], [1.09, -1.16, -2.85]]}, {"site": "O4", "mean": -2.17, "tensor": [[-2.22, -0.09, 1.04], [-0.84, -1.94, -0.81], [0.7, -1.01, -2.33]]}, {"site": "O5", "mean": -2.16, "tensor": [[-3.27, 0.04, -1.23], [0.2, -1.08, 0.24], [-2.17, -0.01, -2.13]]}, {"site": "O6", "mean": -2.04, "tensor": [[-2.96, 1.19, -0.9], [1.6, -1.74, 0.77], [-1.15, 0.78, -1.42]]}, {"site": "O7", "mean": -1.6, "tensor": [[-0.94, 0.27, 0.02], [-0.12, -2.0, 0.79], [0.18, 0.32, -1.87]]}, {"site": "O8", "mean": -1.69, "tensor": [[-2.35, 0.46, 1.35], [0.68, -0.94, -0.5], [0.93, -0.32, -1.79]]}, {"site": "O9", "mean": -1.79, "tensor": [[-1.17, 0.95, 0.6], [0.51, -2.84, -0.71], [0.4, -1.07, -1.35]]}, {"site": "O10", "mean": -1.96, "tensor": [[-1.66, -0.18, -0.46], [0.22, -1.62, 0.99], [-0.35, 0.93, -2.61]]}, {"site": "O11", "mean": -1.71, "tensor": [[-2.25, -0.48, -0.16], [-0.59, -1.61, -0.12], [-0.49, -0.42, -1.27]]}], "infrared_active_frequencies_cm-1": [119, 145, 155, 169, 183, 192, 206, 220, 240, 247, 261, 281, 289, 303, 320, 346, 359, 380, 391, 397, 409, 421, 443, 456, 487, 515, 535, 542, 566, 573, 579, 625, 647, 780, 867, 923, 967, 994, 1018, 1033, 1054, 1092, 1120, 1146, 1228], "permittivity_that_each_adds": [0.05, 0.05, 0.06, 0.01, 0.03, 0.06, 0.01, 0.18, 0.1, 0.3, 0.15, 0.26, 0.03, 0.05, 0.03, 0.08, 0.15, 0.39, 0.02, 0.37, 0.1, 0.11, 0.15, 0.06, 0.04, 0.01, 0.07, 0.06, 0.01, 0.02, 0.24, 0.01, 0.01, 0.03, 0.12, 0.17, 0.13, 0.24, 0.01, 0.17, 0.01, 0.06, 0.06, 0.08, 0.05], "other_optical_frequencies_cm-1": [59, 131, 136, 147, 162, 178, 182, 190, 198, 207, 212, 235, 257, 269, 278, 295, 301, 331, 350, 352, 380, 394, 407, 420, 427, 436, 443, 476, 509, 541, 554, 575, 577, 591, 630, 644, 770, 890, 912, 976, 1008, 1018, 1032, 1063, 1087, 1097, 1171, 1199], "highest_polar_longitudinal_frequency_cm-1": 1277}, "ground_state": {"method": "r²SCAN+U", "program": "dft", "energy_above_hull_meV_per_atom": 40, "magnetic_order": "ferromagnetic"}, "notes_on_the_results": {"notes": ["Of the 4.36 that the ions add to the mean permittivity, 0.39 comes from the vibration at 380 cm⁻¹ (kinetic energy 77% O and 15% Mn) and 0.37 from that at 397 cm⁻¹ (71% O and 20% Mn). The lowest vibration that adds 0.1 or more is at 220 cm⁻¹ (80% O and 16% Mn), and adds 0.18. The polar vibrations' mean frequency, weighted by what each adds and taken over inverse squares, is 353 cm⁻¹. That leaves out those under 155 cm⁻¹, which together add only 0.09.", "The lowest optical vibration's kinetic energy is 92% O, and the highest one's 59% O and 41% P.", "Where the gap without exact exchange is narrow or closed, as it is here, HSE06's electronic permittivity can be far off.", "Whether it has a gap depends on its magnetic state, since it is a metal in at least one other that was tried.", "The structure's symmetry forbids piezoelectricity.", "For comparison, the crystal was relaxed again and calculated wholly in PBEsol, with a U of 3.9 eV on Mn. Its volume there is 1.1% larger. Its gap on the k-mesh is then 0.37 eV. That gives a mean electronic permittivity of 6.20 and a static one of 10.9, with the lowest vibration at 42 cm⁻¹. That relaxation, and any run in PBEsol with phonons or Berry phases, count in this record's times, but not in its values.", "The remaining notes are on the crystal's structure and ground state.", "The crystal's relaxation began in space group C2/c with 32 atoms in the primitive cell, and didn't keep that symmetry.", "The gap depends on the magnetic order: on the k-points of the final runs in r²SCAN+U, an order with opposed spins at +5.8 meV per Mn has a gap about 0.5 eV wider than the given order's."]}, "run_times": {"this_property": ["r²SCAN+U finite-difference Γ-point phonons with their ground state (32 atoms, 120 k-points, spin-polarised): 1.7 h on 16 vCPUs (Intel Xeon).", "r²SCAN+U single point with Berry-phase polarisation, 97 runs (32 atoms, 180 k-points, spin-polarised): 63 s to 6.1 min each on 16 vCPUs, summing to 4.4 h.", "HSE06 single point (32 atoms, 3×3×3 k-mesh, spin-polarised): 14 min on 16 vCPUs (Intel Xeon).", "HSE06 DFPT permittivity and Born charges with their ground state (32 atoms, 3×3×3 k-mesh, further k-points of its own for the field's response, spin-polarised): 30 min on 32 vCPUs (Intel Xeon).", "PBEsol+U single point, 4 runs (spin-polarised): from 29 s (64 atoms, 18 k-points) to 82 s (64 atoms, 64 k-points) on 16 vCPUs (Intel Xeon), summing to 3.0 min.", "PBEsol+U search for the lowest filling of the orbitals (64 atoms, 4 k-points, spin-polarised, light settings): 87 s on 4 vCPUs (Intel Xeon).", "PBEsol+U relaxation (64 atoms, 30 k-points, spin-polarised, 12 steps): 2.5 min on 16 vCPUs (Intel Xeon).", "PBEsol+U single point with band energies, 2 runs (32 atoms, 100 k-points, spin-polarised): 52 s (bands at 37 k-points) and 98 s (bands at 205 k-points) on 16 vCPUs (Intel Xeon).", "PBEsol+U DFPT Γ-point phonons, permittivity and Born charges with their ground state (32 atoms, 100 k-points, further k-points of its own for the field's response, spin-polarised): 23 min on 16 vCPUs (Intel Xeon).", "Together these used 125 vCPU-hours."]}}